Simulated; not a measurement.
{"formula": "Ca6ZrO8", "space_group": "Fm-3m", "property": "effective masses", "method": {"name": "r²SCAN without spin–orbit coupling or phonons, as the bare bands' conductivity masses, averaged over each edge's carriers at 300 K", "program": "The DFT code and BoltzTraP2 26.3.1"}, "notes": ["The distance to the next band is the least at one k-point, among the states within 0.1 eV of the edge.", "Spin–orbit coupling splits a degenerate valence top, and in our tests on nine cubic crystals made the holes' density-of-states mass 1.8 times lighter.", "The remaining notes are on the crystal's structure and ground state.", "The gap in r²SCAN is typically 20 to 30% too narrow, by our tests."], "caution": "Some of these results are doubtful; see the notes after them.", "values": {"electron_mass_mₑ": 0.8, "electron_density_of_states_mass_mₑ": 1.7, "effective_density_of_conduction_states_at_300_K_per_cm3": 5.8e+19, "conduction_bottom_at": "Γ", "distance_to_the_next_conduction_band_eV": 0.0, "hole_mass_mₑ": 4.1, "hole_density_of_states_mass_mₑ": 12, "effective_density_of_valence_states_at_300_K_per_cm3": 9.9e+20, "valence_top_at": "Γ", "distance_to_the_next_valence_band_eV": 0.0}, "structure": {"cell": {"a": 9.542}, "sites": [["Ca", "24d", 0, 0.25, 0.25], ["Zr", "4a", 0, 0, 0], ["O", "8c", 0.25, 0.25, 0.25], ["O", "24e", 0.2214, 0, 0]], "relaxed_in": "r²SCAN", "starting_structure": "a calculated one, made by putting other elements into a structure from the Materials Project or the Crystallography Open Database and relaxing it with the learned potential PET-OMat"}, "ground_state": {"method": "r²SCAN", "program": "dft", "energy_above_hull_meV_per_atom": 16, "magnetic_order": "none"}, "notes_on_the_results": {"notes": ["Three bands meet at the conduction bottom.", "Three bands meet at the valence top."], "on_the_method": {"known_error": "We have no test on bands as narrow as its holes', whose masses depend strongly on the functional, and whose real carriers often hop as small polarons, while in our tests the electrons' masses of 12 semiconductors were 8% off HSE06's."}}, "run_times": {"this_property": ["r²SCAN single point with band energies, 2 runs (15 atoms, 4×4×4 k-mesh): 7 s (bands at 16 k-points) and 7 s (bands at 15 k-points) on 4 vCPUs (AMD EPYC).", "r²SCAN single point with band energies, 4 runs (15 atoms, 4×4×4 k-mesh): from 5 s (bands at 80 k-points) to 23 s (bands at 320 k-points) on 16 vCPUs, summing to 47 s.", "BoltzTraP2, band interpolation and Boltzmann transport (15 atoms, 12 bands, 209 irreducible k-points): 10 s on 4 vCPUs (AMD EPYC).", "Together these used 14 vCPU-minutes."]}}